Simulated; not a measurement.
{"material": "amorphous Si₅₂Al₄₈ oxynitride with 35% N", "family": "silicate glasses and oxynitrides", "design": {"base": "Si", "second": "Al", "second_percent": 48, "third": null, "third_percent": 0, "fourth": null, "fourth_percent": 0, "nitrogen": 35}, "nominal_atomic_percent": {"Al": 19.22, "N": 20.99, "O": 38.98, "Si": 20.82}, "method": "One cell of this glass, which learned potentials quenched from the melt and DFT then relaxed. One cell's values scatter about the glass's. Springs kept the hot anions from pairing. So fast a quench leaves more disorder than a real glass has, and the composition may really crystallise or unmix. VASP then calculated the cells in r²SCAN+rVV10 at one k-point, without spin. A cell counts as relaxed if no force is over 0.15 eV/Å. A learned potential proposes how the ions follow a strain or a field, and directions in which it slides are pinned. That can leave one cell's modulus a fifth too high. The moduli are Voigt's averages, an upper bound. Neighbours are counted within 1.32 times the cation's usual distance to its three nearest anions, and their means are over the cations. The mean bond length averages each kind of bond's median. The formation energy is from the elements' crystals and molecules, whose runs had their own cutoff and k-meshes, with no correction. The electrons' responses are plain r²SCAN's. The spectrum is of independent electrons on a finer mesh, with the empty bands raised by HSE06's shift. Tauc's line is fitted where α is 30,000 to 200,000 per cm, and no gap is given where it ends well below the cells' lowest transitions. The index is at 633 nm, from ε∞ in a finite field, with that spectrum's dispersion.", "check_against_measurements": {"summary": "Against measurements on dense films and bulk glasses of oxides and oxynitrides, this method's mean error, and its root-mean-square error in a change, were: density 1% low and 5% (45 cases); Young's modulus 18% low and 21% (29 cases); index 1% high and 3% (34 cases); dielectric constant κ 3% low and 37% (76 cases); Tauc gap 13% low and 23% (31 cases, and 1 with no value). Over amorphous materials of all sorts, they were 1% high and 2% for 50 bond lengths, and 1% high and 13% for 53 coordination numbers. No formation energy or thermal conductivity was compared.", "properties": {"density": {"bar": "met", "least_change_taken_as_resolved": "12%"}, "Young's modulus": {"bar": "missed, with an error in a change of 21% (23% among films), against a bar of 11% and 64% for predicting no change", "least_change_taken_as_resolved": "26%"}, "refractive index": {"bar": "missed, with an error in a change of 4.1% among films, against a bar of 3.5% and 19% for predicting no change", "least_change_taken_as_resolved": "7%"}, "dielectric constant κ": {"bar": "missed, with an error in a change of 37% (45% among films), against a bar of 15% and 90% for predicting no change", "least_change_taken_as_resolved": "57%"}, "Tauc gap": {"bar": "missed, with an error in a change of 23%, against a bar of 9% and 39% for predicting no change", "least_change_taken_as_resolved": "26%"}, "mean bond length": {"bar": "missed, with an error in a change of 2.7% among films, against a bar of 2% and 22% for predicting no change", "least_change_taken_as_resolved": "4%"}, "mean coordination number": {"bar": "missed, with an error in a change of 13% (15% among films), against a bar of 10% and 69% for predicting no change", "least_change_taken_as_resolved": "17%"}}}, "atoms_in_the_cell": {"Al": 19, "N": 21, "O": 39, "Si": 21}, "density_g_per_cm3": 2.806, "youngs_modulus_gpa": 132.72, "mean_coordination": 4.2, "mean_bond_length_angstrom": 1.765, "formation_energy_ev_per_atom": -2.314, "static_dielectric_constant": 7.864, "refractive_index": 1.739, "tauc_gap_ev": 5.189, "bulk_modulus_gpa": 96.364, "shear_modulus_gpa": 52.233, "electronic_dielectric_constant": 2.966, "hse06_gap_between_levels_at_gamma_ev": 4.432, "failures": [], "structure_from_the_learned_potential": {"cubic_cell_side_angstrom": 10.642, "positions_angstrom": {"Al": [[6.647, 8.739, 6.814], [3.201, 9.818, 2.905], [2.336, 1.637, 5.139], [5.786, 8.749, 0.795], [7.405, 2.4, 7.366], [1.105, 4.288, 1.526], [9.413, 8.501, 0.68], [5.602, 5.51, 0.262], [1.785, 7.867, 8.282], [1.214, 7.741, 2.1], [10.433, 1.53, 6.697], [10.519, 8.767, 3.984], [0.548, 0.293, 0.866], [3.025, 9.922, 10.467], [9.939, 4.117, 9.954], [0.084, 6.025, 4.503], [1.436, 5.012, 8.636], [1.729, 0.155, 7.818], [9.871, 8.962, 6.752]], "N": [[2.451, 0.136, 1.423], [1.096, 3.754, 9.997], [10.121, 5.192, 8.395], [2.105, 6.495, 9.331], [0.159, 4.552, 3.328], [7.52, 4.39, 7.218], [0.174, 7.715, 5.559], [4.513, 8.467, 5.082], [7.227, 1.836, 1.189], [1.887, 8.674, 3.727], [0.427, 1.985, 5.049], [5.124, 9.52, 7.482], [8.868, 3.006, 3.298], [2.798, 0.179, 6.287], [6.05, 6.973, 6.86], [8.211, 9.347, 7.472], [5.016, 9.322, 2.48], [9.629, 1.272, 1.073], [4.246, 0.459, 9.564], [2.86, 7.893, 6.677], [6.698, 9.486, 9.924]], "O": [[8.109, 6.792, 8.354], [4.408, 8.723, 10.236], [9.36, 2.748, 7.36], [3.961, 5.836, 0.578], [1.927, 6.028, 4.794], [3.085, 0.935, 3.651], [5.982, 5.539, 9.23], [10.421, 7.199, 3.099], [1.577, 6.017, 1.421], [6.574, 7.379, 3.694], [1.273, 0.973, 9.972], [10.597, 7.884, 8.122], [9.935, 4.451, 1.031], [4.548, 2.099, 1.815], [8.196, 5.677, 2.634], [5.523, 2.839, 10.118], [0.097, 10.474, 7.161], [9.72, 6.976, 10.482], [7.963, 1.233, 5.992], [1.24, 1.943, 7.756], [8.187, 8.352, 1.905], [6.097, 4.311, 1.43], [8.106, 0.97, 9.101], [3.279, 2.766, 8.932], [0.118, 9.237, 1.623], [8.029, 0.468, 3.374], [9.408, 9.76, 4.967], [9.394, 9.619, 10.012], [2.103, 9.457, 8.932], [2.411, 8.174, 0.831], [8.516, 3.217, 9.86], [9.888, 4.618, 5.589], [4.182, 5.54, 5.702], [5.731, 2.014, 7.735], [2.898, 3.318, 5.033], [1.963, 4.732, 7.036], [6.325, 6.993, 1.066], [6.774, 9.589, 5.022], [1.997, 2.851, 1.955]], "Si": [[4.725, 1.978, 9.008], [8.384, 1.767, 10.546], [8.469, 1.62, 2.339], [5.205, 9.775, 9.144], [8.032, 0.044, 4.92], [8.106, 9.921, 9.07], [4.544, 7.05, 6.141], [9.25, 4.484, 2.497], [1.743, 2.379, 9.291], [3.831, 9.5, 6.386], [6.821, 5.825, 7.906], [2.65, 6.625, 0.246], [5.818, 2.781, 1.057], [2.765, 4.758, 5.669], [10.263, 3.262, 4.361], [5.711, 8.752, 3.907], [7.375, 7.026, 2.338], [9.199, 4.375, 7.128], [9.617, 6.795, 8.883], [3.036, 1.645, 2.118], [1.868, 7.715, 5.223]]}}, "structure_relaxed_by_dft": {"cubic_cell_side_angstrom": 10.614, "positions_angstrom": {"Al": [[6.635, 8.712, 6.806], [3.197, 9.78, 2.896], [2.328, 1.617, 5.136], [5.804, 8.73, 0.799], [7.393, 2.399, 7.344], [1.089, 4.276, 1.532], [9.384, 8.493, 0.686], [5.587, 5.485, 0.268], [1.787, 7.843, 8.257], [1.205, 7.712, 2.091], [10.401, 1.525, 6.672], [10.498, 8.747, 3.958], [0.543, 0.289, 0.846], [3.03, 9.86, 10.455], [9.903, 4.112, 9.929], [0.072, 6.007, 4.486], [1.44, 4.996, 8.6], [1.712, 0.172, 7.847], [9.857, 8.941, 6.726]], "N": [[2.435, 0.131, 1.41], [1.092, 3.757, 9.98], [10.1, 5.179, 8.367], [2.119, 6.472, 9.3], [0.166, 4.532, 3.315], [7.496, 4.384, 7.196], [0.178, 7.695, 5.535], [4.5, 8.45, 5.065], [7.191, 1.816, 1.177], [1.888, 8.641, 3.709], [0.425, 1.954, 5.016], [5.122, 9.504, 7.472], [8.826, 2.991, 3.295], [2.785, 0.186, 6.306], [6.041, 6.953, 6.829], [8.2, 9.32, 7.443], [5.016, 9.305, 2.467], [9.599, 1.274, 1.065], [4.244, 0.46, 9.563], [2.858, 7.868, 6.658], [6.71, 9.461, 9.904]], "O": [[8.079, 6.769, 8.354], [4.423, 8.692, 10.219], [9.333, 2.741, 7.338], [3.949, 5.805, 0.607], [1.927, 6.004, 4.758], [3.063, 0.911, 3.647], [5.94, 5.529, 9.204], [10.381, 7.178, 3.08], [1.567, 6.003, 1.414], [6.56, 7.357, 3.696], [1.26, 0.962, 9.902], [10.577, 7.856, 8.094], [9.897, 4.44, 1.029], [4.523, 2.103, 1.838], [8.182, 5.669, 2.636], [5.478, 2.863, 10.108], [0.096, 10.451, 7.154], [9.692, 6.966, 10.467], [7.946, 1.24, 5.972], [1.226, 1.968, 7.72], [8.136, 8.354, 1.891], [6.095, 4.301, 1.451], [8.089, 0.975, 9.061], [3.267, 2.765, 8.894], [0.112, 9.226, 1.64], [7.997, 0.453, 3.36], [9.391, 9.732, 4.944], [9.406, 9.602, 9.978], [2.115, 9.421, 8.915], [2.4, 8.16, 0.82], [8.472, 3.224, 9.831], [9.861, 4.605, 5.57], [4.181, 5.519, 5.672], [5.726, 2.013, 7.728], [2.891, 3.295, 5.004], [1.96, 4.735, 7.001], [6.31, 6.965, 1.06], [6.758, 9.56, 5.019], [1.96, 2.825, 1.945]], "Si": [[4.71, 1.979, 8.992], [8.353, 1.766, 10.513], [8.433, 1.61, 2.329], [5.212, 9.759, 9.133], [8.015, 0.043, 4.91], [8.108, 9.899, 9.037], [4.536, 7.027, 6.112], [9.219, 4.464, 2.495], [1.729, 2.392, 9.255], [3.822, 9.487, 6.388], [6.793, 5.809, 7.884], [2.649, 6.602, 0.245], [5.792, 2.773, 1.07], [2.76, 4.742, 5.63], [10.236, 3.24, 4.343], [5.701, 8.738, 3.896], [7.354, 7.006, 2.334], [9.17, 4.368, 7.106], [9.593, 6.775, 8.865], [3.011, 1.629, 2.115], [1.872, 7.688, 5.197]]}}, "run_times": ["melt and quench on the learned potential PET-MAD-S 1.6 (with VASP's single points, to correct its pressure), 6 runs (100 to 102 atoms): 6,193 to 7,040 s each on 4 vCPUs (AMD EPYC).", "r²SCAN+rVV10 relaxation in VASP, 6 runs (100 to 102 atoms): 218 to 440 s each on 16 vCPUs (AMD EPYC).", "r²SCAN response to a field in VASP, 4 runs (100 atoms): 776 to 1,254 s each on 16 vCPUs (AMD EPYC).", "r²SCAN+rVV10 force constants in VASP, 4 runs (100 atoms): 319 to 607 s each on 16 vCPUs (AMD EPYC, Intel Xeon).", "r²SCAN+rVV10 elastic constants in VASP, 6 runs (100 to 102 atoms): 719 to 970 s each on 16 vCPUs (AMD EPYC, Intel Xeon).", "HSE06 levels in VASP, 4 runs (100 atoms): 126 to 195 s each on 16 vCPUs (AMD EPYC).", "r²SCAN optical spectrum in VASP, 4 runs (100 atoms): 497 to 632 s each on 16 vCPUs (AMD EPYC)."]}